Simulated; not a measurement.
{"formula": "MnAu6Al2", "space_group": "C2/m", "property": "magnetic ground state among collinear orders", "method": {"name": "r²SCAN", "program": "dft", "known_error": "On metals of V to Ni other than oxides and halides in our tests, it told rightly whether a magnet has a net moment or is an antiferromagnet in 82 of 96, made strong magnets' net moments 14% too large on average, and gave moments to 13 of 22 that have no magnetic order. Its competing phases and elements may have used any of our builds. Put on one zero, their energies agreed within 0.13 meV per atom in nine of ten, but about one magnetic run in fifty ended in another state."}, "notes": ["The moments are spins alone, and a site's is that within a sphere whose radius is about 0.4 of its atom's shortest bond.", "A label such as Au3 counts that element's sites, in the structure's order.", "The values with spin–orbit coupling rest on a further run, with no atom moved and the spins started along c. All the others leave it out.", "Plain r²SCAN's moments in the antiferromagnetic metals that we tested were about right where the measured ones are large, but 1 to 2 μB too high where those are about 2 μB or less. Plain r²SCAN also gives moments, small or large, to many metals that have no magnetic order."], "caution": "Some of these results are doubtful; see the notes after them.", "structure": {"cell": {"a": 8.982, "b": 4.721, "c": 8.316, "beta": 122.32}, "sites": [["Mn", "2a", 0, 0, 0], ["Au", "4i", 0.0354, 0, 0.3552], ["Au", "4i", 0.331, 0, 0.3244], ["Au", "4i", 0.3255, 0, 0.9709], ["Al", "4i", 0.3556, 0, 0.6781]], "relaxed_in": "r²SCAN", "starting_structure": "a calculated one from the Open Quantum Materials Database"}, "values": {"magnetic_order": "antiferromagnetic", "kind_of_order_is_decided_in_this_method": true, "net_moment_μB_per_formula_unit": 0.0, "site_moments_μB": {"Mn": [4.16, -4.16], "Au3": [0.04, -0.04]}, "with_spin_orbit": {"sizes_of_spin_moments_μB": {"Mn": 4.16}}, "without_it_on_the_same_k_points": {"sizes_of_spin_moments_μB": {"Mn": 4.17}}, "list_of_orders": [{"order": "the ground state's order (spins opposed in none of the Mn–Mn pairs at 4.70 Å, none at 5.08 Å and all at 7.41 Å)", "energy_meV_per_magnetic_atom": -6.4}, {"order": "parallel spins", "energy_meV_per_magnetic_atom": 0}, {"order": "spins opposed in none of the Mn–Mn pairs at 4.70 Å, all at 5.08 Å and half at 7.41 Å", "energy_meV_per_magnetic_atom": 6.3}, {"order": "spins opposed in none of the Mn–Mn pairs at 4.70 Å, all at 5.08 Å and none at 7.41 Å", "energy_meV_per_magnetic_atom": 9.4}, {"order": "spins opposed in all of the Mn–Mn pairs at 4.70 Å, half at 5.08 Å and half at 7.41 Å", "energy_meV_per_magnetic_atom": 38}]}, "ground_state": {"method": "r²SCAN", "program": "dft", "energy_above_hull_meV_per_atom": 4}, "notes_on_the_results": {"notes": ["By their coarse meshes of k-points, the list's energies can be several meV off.", "Spins are parallel out to 5.07 Å, and opposed in all of the Mn–Mn pairs at 7.41 Å and in all at 8.32 Å. The spins form alternating (001) layers, 7.0 Å apart.", "This is the lowest state found from six collinear starts. The list's distances and energies, per Mn, are from rougher runs with fewer k-points, on the structure relaxed from parallel spins. With the two compared states relaxed and with the full k-points, this state lies 8.3 meV per Mn below parallel spins. The list leaves out further states, from +15.1 up."]}}